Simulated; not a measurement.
{"series": "Al in place of the oxide's cation, in a stack of orthorhombic Hf₀.₅Zr₀.₅O₂ between TiN(111) electrodes, by its depth", "what_changes": "its depth", "about": "These values are gathered from the members' own records, and the series may have further members that aren't given here. A pair of members is compared in the methods that have both. The methods disagree on it if two put it in opposite orders, each by more than any stated margin, and it's otherwise too close to tell if one is within that margin. Signs are counted likewise. A percentage is null where the mean size is within the margin. Agreement between methods doesn't show that they're right.", "quantities": [{"quantity": "the formation energy at the electrode's Fermi level, with atoms from their elements, in eV", "methods_and_checks": ["Plane-wave PAW DFT, with waves that fade out about a cutoff of 510 eV and end at 561, a shifted 2×2×1 k-mesh and 0.2 eV of Gaussian smearing, extrapolated to none. The meta-GGA r²SCAN relaxed all the atoms, and so did the screened hybrid HSE06 for a defect that was put over 3.5 Å into the oxide. The other values, with the meta-GGA LAK's and the GGA PBEsol's, are single points on r²SCAN's structures. Each functional's last run had a search for lower electronic states, and a free spin unless a note says otherwise. A hybrid gives the oxide the widest gap of these, and is the least suited to the metal. Against 10 measured barriers for electrons, in stacks with stoichiometric interfaces, HSE06 was 1.34 eV off on average (42% of their size), mostly too low. That failed our check, as it did no better between like cases than predicting no change. Against 8 measured barriers for electrons, in stacks with oxidised interfaces, HSE06 was 0.80 eV off on average (25% of their size), mostly too low. That failed our check, as it did no better between like cases than predicting no change. A defect's shift of the barrier had the measured sign in 9 of 9 cases in HSE06, as a median over sites, though 7 of those medians were under 0.1 eV. No formation energy or size of a shift was checked. The cell is neutral, so any charge on the defect comes from the electrodes, whose Fermi level sets it. Every value is for this cell's 6.3 × 10¹³ defects per cm², with no correction to a lone defect. Inside the oxide that density favours smaller charges, lowers a positive defect's levels and raises a negative one's. No value has vibrations or temperature."], "members": [{"member": "2.8 Å from the electrode's outer plane at interface 1, where Zr160 had six O", "note": "In HSE06, LAK, r²SCAN and PBEsol the oxide's inner atoms hold a little charge at the Fermi level, in the tails of the electrode's states or in states of their own. With a free spin HSE06 makes a false magnet of this electrode (0.10 μB on its average atom), so its values here have no spin. In LAK and r²SCAN the spins of far atoms differ from the clean stack's, which adds noise to that energy.", "HSE06": 0.8, "LAK": 1.02, "r²SCAN": 1.01, "PBEsol": 0.99}, {"member": "7.7 Å from the electrode's outer plane at interface 2, in the orthorhombic Hf₀.₅Zr₀.₅O₂, where Hf261 had seven O", "note": "In LAK and r²SCAN the oxide's inner atoms hold a little charge at the Fermi level, in the tails of the electrode's states or in states of their own. With a free spin HSE06 makes a false magnet of this electrode (0.10 μB on its average atom), so its values here have no spin. In LAK and r²SCAN the spins of far atoms differ from the clean stack's, which adds noise to that energy.", "HSE06": 1.63, "LAK": 1.6, "r²SCAN": 1.67}], "agreement": {"margin": 0.05, "all methods": {"on_each_member's_sign": {"agree": 2, "disagree": 0}, "on_each_pair's_order": {"agree": 1, "disagree": 0}}, "LAK against HSE06": {"on_each_member's_sign": {"agree": 2, "disagree": 0}, "on_each_pair's_order": {"agree": 1, "disagree": 0}, "mean_difference": 0.095, "mean_absolute_difference_as_percent_of_the_mean_size": 10.3, "mean_absolute_difference_in_changes_between_members_as_percent_of_their_mean_size": 30.1}, "r²SCAN against HSE06": {"on_each_member's_sign": {"agree": 2, "disagree": 0}, "on_each_pair's_order": {"agree": 1, "disagree": 0}, "mean_difference": 0.125, "mean_absolute_difference_as_percent_of_the_mean_size": 10.3, "mean_absolute_difference_in_changes_between_members_as_percent_of_their_mean_size": 20.5}}}]}